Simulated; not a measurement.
{"formula": "Tl3Mg2MnCl9", "space_group": "P-3m1", "property": "Bader charges", "method": {"name": "r²SCAN+U+rVV10 (U = 1.7 eV on Mn), with Bader's analysis of the density", "program": "our DFT code", "known_error": "In our tests on over 100 crystals, our DFT code's and VASP's mean charges of an element differed by 0.01 e in the median, and by about 0.3 e at most, in perchlorates, where our DFT code's match a calculation with all the electrons."}, "notes": ["A Bader charge is not an oxidation state: in a salt it's usually smaller, and in an alloy it also counts how the atoms share the space.", "Our own script averages the atoms' charges, and gives any maximum of the density on a bond between two like atoms of a non-metal or metalloid to those atoms.", "The values leave out spin–orbit coupling.", "The remaining notes are on the crystal's structure and ground state.", "In our tests on five chlorides and bromides, the gap in r²SCAN with a U was up to 1.5 eV too narrow.", "With spin–orbit coupling a gap in r²SCAN+U+rVV10 is usually too narrow, so it needn't be nearer the real one than the gap without.", "r²SCAN+U+rVV10 can choose the wrong magnetic order, or give one to a crystal that really has none."], "caution": "The crystal's structure or ground state is in some doubt; see the notes after the results.", "structure": {"cell": {"a": 7.014, "c": 8.591}, "sites": [["Tl", "1a", 0, 0, 0], ["Tl", "2d", "1/3", "2/3", 0.3347], ["Mg", "2d", "1/3", "2/3", 0.8356], ["Mn", "1b", 0, 0, 0.5], ["Cl", "3e", 0.5, 0, 0], ["Cl", "6i", 0.1679, 0.8321, 0.6684]], "relaxed_in": "r²SCAN+U+rVV10 (U = 1.7 eV on Mn)", "starting_structure": "a calculated one from the Alexandria database"}, "values": {"mean_charges_e": {"Tl": 0.8, "Mg": 1.74, "Mn": 1.48, "Cl": -0.82}, "mean_basin_volumes_Å3": {"Tl": 30.4, "Mg": 5.3, "Mn": 10.7, "Cl": 28.1}}, "ground_state": {"method": "r²SCAN+U+rVV10", "program": "our DFT code", "energy_above_hull_meV_per_atom": 16, "magnetic_order": "antiferromagnetic"}, "notes_on_the_results": {"notes": ["The remaining notes are on the crystal's structure and ground state.", "The spins lie 7.0 Å or more apart and hardly couple, so they would be paramagnetic at all but the lowest temperatures.", "The ground state's band edges weren't searched for again with spin–orbit coupling, so its gap with that may be too wide."]}, "run_times": {"this_property": ["Our DFT code, r²SCAN+U+rVV10 single point with Bader charges (30 atoms, 72 k-points, spin-polarised): 2.8 min on 16 vCPUs (Intel Xeon)."]}}